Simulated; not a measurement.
{"material": "Pm-3m NdZn(110) on Fm-3m HgPo(110)", "family": "joints between two conductors", "design": {"substrate": "HgPo", "film": "NdZn", "fit": 1}, "method": "One abrupt interface between two stoichiometric slabs in vacuum, at 0 K, with the film strained to the substrate. Indices are on the axes of each space group's standard setting. Each crystal was relaxed beforehand in r²SCAN+rVV10 in VASP. The learned potential PET-MAD ranked its faces and endings, and with D3 chose the arrangement, and but for magnetic metals and some other magnets set the film's thinning and inner displacements and each slab's far face, which DFT holds as they are. r²SCAN+rVV10 in our DFT code (PAW, 480 eV, dipole correction) relaxed up to 6 Å on each side of the interface, and the same atoms of each slab alone, for up to three pairs of endings. The values are those of the pair with the highest work of separation less the cost of its two cuts, which is the potential's less what the bare slabs gain in DFT.", "check_against_measurements": {"summary": "The works were compared with published values for 30 pairs. The 6 pairs of solid elements, whose values rest on estimated surface energies, were 0.27 J/m² off (root mean square), but the 24 of a metal on a carbide, nitride or boride, mostly measured as liquid drops and then raised by 28% (the median by which the solid metals' calculated surface energies exceed their liquids' measured surface tensions), were 1.3 J/m² too high on average, and their differences hardly beat predicting none (1.15 against 1.26 J/m²). The work functions of 41 faces, nearly all of elements, were 0.31 eV off, and 0.11 eV too low on average. Works between other compounds, and the distance, are unchecked. About a fifth of the library was added after this comparison: most of its magnets, ordered alloys and semimetals, every crystal of over 24 atoms, and those with Pr, Nd or a noble gas.", "properties": {"work of separation": {"bar": "missed, with an error in a change of 1.18 J/m², against a bar of 0.45 and 1.44 for predicting no change", "least_change_taken_as_resolved": "1.45 J/m²"}, "contact potential": {"bar": "missed, with an error in a change of 0.41 eV, against a bar of 0.30 and 0.82 for predicting no change", "least_change_taken_as_resolved": "0.45 eV"}}}, "warnings": ["The 4f electrons of Nd are held in the core, as for a trivalent atom, by pslibrary's PAW files with an added f projector that was set by agreement with VASP.", "Nothing tests how far the two crystals would react in time, or whether this interface could be grown. Other faces, endings or oxygen contents can give very different values."], "caution": "Some of these results are doubtful; see the notes after them.", "substrate": {"formula": "HgPo", "space_group": "Fm-3m", "lattice_lengths_A": [6.222, 6.222, 6.222], "face": "(110)", "cells_in_the_ending": 1, "outer_planes_before_relaxing": "HgPo, HgPo at 2.2 Å", "on_the_relaxed_bare_face": "each element's outermost atom lies at a depth of 0.0 Å for Po and 0.3 Å for Hg", "bare_work_function_eV": 4.75}, "film": {"formula": "NdZn", "space_group": "Pm-3m", "lattice_lengths_A": [3.652, 3.652, 3.652], "face": "(110)", "cells_in_the_ending": 1, "outer_planes_before_relaxing": "NdZn, NdZn at 2.6 Å", "on_the_relaxed_bare_face": "each element's outermost atom lies at a depth of 0.0 Å for Nd and 0.2 Å for Zn", "note": "The lattice lengths are the unstrained crystal's, and the bare levels the strained film's.", "bare_work_function_eV": 3.34}, "fit": "3 cells of NdZn(110) on 2 of HgPo(110), with [1-11] along [001], in 54.8 Å² and 54 atoms; the film is strained by −1.6% and −1.6% in the plane and +1.9% along its normal", "values": {"work_of_separation_J_per_m2": 2.29, "shortest_distance_across_A": 2.69, "contact_potential_eV": -1.41}, "standard_errors": {}, "definitions": {"work_of_separation_J_per_m2": "The energy to part the interface into two relaxed slabs, with the film still strained.", "shortest_distance_across_A": "The shortest distance between an atom of the substrate and one of the film.", "contact_potential_eV": "The film's work function less the substrate's, on the bare faces that join."}, "search": ["the learned potential PET-MAD, with D3's dispersion, relaxed 32 placings, and has a work of separation of 2.36 J/m² for this one", "HgPo ends, before relaxing and in one cell of its face, in HgPo, HgPo at 2.2 Å", "NdZn ends, before relaxing and in one cell of its face, in NdZn, NdZn at 2.6 Å", "the potential has no spin, and was given La in place of Nd"], "other_endings": [], "bonding": "shortest distance across 2.69 Å (Zn–Po, the film's atom first); contacts within 1.17 times their covalent radii and 0.7 Å of both atoms' shortest: Zn–Po 3.7 per nm² at 2.69–2.70 Å, Zn–Hg 1.8 per nm² at 2.75 Å, Nd–Hg 5.5 per nm² at 3.15–3.53 Å, Nd–Po 9.1 per nm² at 3.25–3.46 Å", "structure": {"cell_A": [[0.0, 6.222, 0.0], [-8.8, 0.0, 0.0], [0.0, 0.0, 38.4]], "symbols": "Hg Po Hg Po Hg Po Hg Po Hg Po Hg Po Hg Po Hg Po Hg Po Hg Po Hg Po Hg Po Nd Zn Nd Zn Nd Zn Nd Zn Nd Zn Nd Zn Nd Zn Nd Zn Nd Zn Nd Zn Nd Zn Nd Zn Nd Zn Nd Zn Nd Zn", "substrate_atoms": 24, "positions_from_the_learned_potential_A": [[-2.22, 3.12, 6.82], [-2.23, 0.0, 6.76], [-4.42, 0.0, 8.85], [-4.42, 3.11, 9.08], [-2.21, 3.11, 11.17], [-2.19, 0.0, 11.16], [-4.43, 6.2, 13.33], [-4.22, 3.1, 13.42], [-2.03, 0.17, 15.22], [-0.66, 3.18, 17.03], [-3.5, 3.41, 16.23], [-5.88, 3.08, 18.5], [-6.62, 3.12, 6.82], [-6.63, 0.0, 6.76], [-0.02, 0.0, 8.85], [-0.02, 3.11, 9.08], [-6.61, 3.11, 11.17], [-6.59, 0.0, 11.16], [-8.6, 6.2, 13.37], [-8.73, 3.11, 13.28], [-6.64, 3.0, 15.39], [-6.4, 6.16, 15.8], [-8.39, 5.65, 18.23], [-2.81, 0.42, 18.42], [-8.7, 1.77, 31.64], [-8.69, 4.88, 31.19], [-7.22, 3.84, 28.63], [-1.35, 2.81, 29.08], [-8.7, 1.77, 26.03], [-8.7, 4.88, 26.03], [-7.22, 4.12, 23.48], [-1.3, 2.54, 22.89], [-8.73, 2.05, 20.11], [-8.62, 5.21, 20.94], [-2.83, 3.84, 31.64], [-2.83, 0.73, 31.19], [-1.36, 5.92, 28.63], [-4.28, 4.89, 29.08], [-2.84, 3.84, 26.03], [-2.84, 0.73, 26.03], [-1.36, 5.63, 23.46], [-4.27, 4.85, 22.57], [-2.88, 3.59, 19.75], [-2.77, 0.57, 21.17], [-5.76, 5.92, 31.64], [-5.76, 2.81, 31.19], [-4.29, 1.77, 28.63], [-7.22, 0.74, 29.08], [-5.77, 5.92, 26.03], [-5.77, 2.8, 26.03], [-4.3, 1.73, 23.47], [-7.34, 0.98, 22.73], [-5.71, 6.17, 19.86], [-5.74, 2.97, 21.23]], "relaxed_positions_A": [[-2.22, 3.12, 6.82], [-2.23, 0.0, 6.76], [-4.42, 0.0, 8.85], [-4.42, 3.11, 9.08], [-2.21, 3.11, 11.17], [-2.19, 0.0, 11.16], [-4.44, 6.2, 13.24], [-4.13, 3.1, 13.55], [-2.09, 0.14, 15.18], [-0.66, 3.19, 17.3], [-3.44, 3.47, 16.37], [-5.91, 3.1, 18.46], [-6.62, 3.12, 6.82], [-6.63, 0.0, 6.76], [-0.02, 0.0, 8.85], [-0.02, 3.11, 9.08], [-6.61, 3.11, 11.17], [-6.59, 0.0, 11.16], [-8.66, 6.21, 13.32], [-8.8, 3.12, 13.33], [-6.62, 2.95, 15.27], [-6.41, 6.15, 15.74], [-8.24, 5.79, 18.11], [-2.81, 0.38, 18.46], [-8.76, 1.76, 31.48], [-8.76, 4.87, 31.02], [-7.29, 3.83, 28.46], [-1.41, 2.8, 28.91], [-8.77, 1.76, 25.86], [-8.77, 4.87, 25.86], [-7.35, 4.01, 23.29], [-1.5, 2.64, 22.81], [-8.74, 1.89, 20.18], [-8.61, 5.03, 20.74], [-2.89, 3.84, 31.48], [-2.89, 0.72, 31.02], [-1.42, 5.91, 28.46], [-4.35, 4.88, 28.91], [-2.9, 3.83, 25.86], [-2.9, 0.72, 25.86], [-1.39, 5.74, 23.29], [-4.35, 4.86, 22.6], [-2.94, 3.64, 19.87], [-2.93, 0.74, 21.13], [-5.83, 5.91, 31.48], [-5.82, 2.8, 31.02], [-4.35, 1.76, 28.46], [-7.28, 0.73, 28.91], [-5.83, 5.91, 25.86], [-5.83, 2.79, 25.86], [-4.38, 1.77, 23.39], [-7.27, 0.87, 22.74], [-5.69, 6.16, 19.95], [-5.73, 2.92, 21.14]], "largest_force_eV_per_A": 0.075}, "notes_on_the_results": {"warnings": ["The joined cell has rearranged, moving an atom of Po in HgPo by 4.0 Å, and another search could end elsewhere.", "In the joined cell, through much of the slab of HgPo, some distances between neighbours have changed by about 1.0 Å beyond any strain, so it may no longer have the structure that is named.", "In the joined cell, through much of the slab of NdZn, some distances between neighbours have changed by about 0.4 Å beyond any strain, so it may no longer have the structure that is named."]}, "run_times": ["structure search with the learned potential PET-MAD and D3 (54 atoms): 187 s on 16 vCPUs (AMD EPYC).", "r²SCAN+rVV10 relaxation of a slab in our DFT code, 2 runs (24 to 54 atoms): 85 to 487 s each on 16 vCPUs (AMD EPYC).", "r²SCAN+rVV10 single point of a slab in our DFT code, 2 runs (24 to 54 atoms): 71 to 375 s each on 16 vCPUs (AMD EPYC).", "r²SCAN+rVV10 relaxation of a slab in our DFT code (30 atoms): 37 s on 16 vCPUs (AMD EPYC).", "r²SCAN+rVV10 single point of a slab in our DFT code (30 atoms): 42 s on 16 vCPUs (AMD EPYC)."]}